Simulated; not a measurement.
{"formula": "TaVS4", "space_group": "P2/m", "property": "altermagnetism and spin splitting", "method": {"name": "r²SCAN+rVV10", "program": "dft", "known_error": "Its classing of a given order agreed with a second analysis for all 137 antiferromagnets in our tests, so it is as sure as the calculated order and structure."}, "notes": ["The values leave out spin–orbit coupling.", "The remaining notes are on the crystal's structure and ground state.", "Without a U, r²SCAN+rVV10 can turn an insulating sulfide or selenide with moments into a metal, as r²SCAN did GaV₄S₈ in our tests, though most such metals had no gap in HSE06 either.", "r²SCAN+rVV10 can give a metal moments that are too large, or that the real one lacks, and can choose the wrong order."], "structure": {"cell": {"a": 5.834, "b": 3.364, "c": 6.311, "beta": 108.61}, "sites": [["Ta", "1a", 0, 0, 0], ["V", "1e", 0.5, 0.5, 0], ["S", "2m", 0.2563, 0, 0.7606], ["S", "2n", 0.2532, 0.5, 0.2467]], "relaxed_in": "r²SCAN+rVV10", "starting_structure": "a calculated one from the Alexandria database"}, "values": {"is_altermagnet": false, "largest_spin_moment_within_a_sphere_μB": 1.41}, "ground_state": {"method": "r²SCAN+rVV10", "program": "dft", "energy_above_hull_meV_per_atom": 13, "magnetic_order": "antiferromagnetic"}, "notes_on_the_results": {"notes": ["In the calculated order, spins are parallel out to 3.36 Å, and opposed in all of the V–V pairs at 5.83 Å and in none at 6.31 Å. The real crystal's pattern can be another.", "It isn't an altermagnet, since a translation takes one spin's atoms to the other's, which makes the two spins' bands the same at every k-point. None of the orders that were searched is one.", "The remaining notes are on the crystal's structure and ground state.", "Another structure of this formula, one from our own calculations in space group Pmn2_1, lies 8 meV per atom below the crystal."]}}